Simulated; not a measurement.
{"formula": "Li2Ti6O13", "space_group": "C2/m", "property": "point defect", "of": {"defect": "Ti vacancy", "site": ["Ti", "4i", 0.2295, 0, 0.7711]}, "method": {"name": "r²SCAN supercell at one k-point, searched from several starting structures in PBEsol, corrected for its size, and set against HSE06's band edges", "program": "VASP 6.6.1, with our DFT code for the band edges and the permittivity, and pydefect 0.10.1 for the correction"}, "notes": ["At a charge of −2 or above, the vacancy's holes can bond the anions around it in many ways. So further starting structures brought those anions together, or moved one towards the empty site. The most promising new structures, if any, were also relaxed in r²SCAN, and count where it finds them clearly lower. A still lower one isn't ruled out.", "The remaining notes are on the crystal's structure and ground state.", "In a wide-gap oxide of Ti, V, Nb, Ta, Mo or W, the gap in r²SCAN is typically 0 to 15% below the measured edge of absorption, by our tests."], "caution": "Some of these results are doubtful; see the notes after them.", "structure": {"cell": {"a": 15.377, "b": 3.743, "c": 9.163, "beta": 99.5}, "sites": [["Li", "4i", 0.049, 0, 0.7527], ["Ti", "4i", 0.115, 0, 0.0939], ["Ti", "4i", 0.167, 0, 0.4354], ["Ti", "4i", 0.2295, 0, 0.7711], ["O", "2a", 0, 0, 0], ["O", "4i", 0.0736, 0, 0.2879], ["O", "4i", 0.1292, 0, 0.6129], ["O", "4i", 0.1584, 0, 0.9049], ["O", "4i", 0.2389, 0, 0.2432], ["O", "4i", 0.2958, 0, 0.5725], ["O", "4i", 0.3531, 0, 0.8878]], "relaxed_in": "r²SCAN", "starting_structure": "a measured one from the Crystallography Open Database"}, "values": {"host_band_gap_eV": 4.63, "stable_charges": [4, 3, 2, -1, -4], "further_charges_may_be_stable": true, "transition_levels": [{"charges": "+4/+3", "above_valence_band_eV": 0.86, "below_conduction_band_eV": 3.77}, {"charges": "+3/+2", "above_valence_band_eV": 1.17, "below_conduction_band_eV": 3.45}, {"charges": "+2/-1", "above_valence_band_eV": 1.34, "below_conduction_band_eV": 3.29}, {"charges": "-1/-4", "above_valence_band_eV": 2.2, "below_conduction_band_eV": 2.43}], "formation_energy_with_fermi_level_at_valence_band_top_eV": {"+4": 0.47, "+3": 1.33, "+2": 2.5, "+1": 3.88, "0": 5.34, "-1": 6.52, "-2": 8.8, "-3": 11.41, "-4": 13.12}, "formation_energy_with_fermi_level_in_mid_gap_eV": 3.86, "growth_for_these_energies": {"favours_the_defect": "most", "chemical_potentials_from_elements_at_0_K_eV": {"Ti": -7.78}, "in_equilibrium_with": ["the phases into which the crystal would decompose, in its place", "O₂ gas at 1000 K and 1 bar", "solid TiO₂ from the Materials Project"]}, "opposite_growth": {"chemical_potentials_from_elements_at_0_K_eV": {"Ti": -2.62}, "in_equilibrium_with": ["the phases into which the crystal would decompose, in its place", "solid TiO₂ from the Materials Project", "solid Li₂TiO₃ from the Materials Project", "solid Li₅Ti₇O₁₆ (structure by analogy)"], "adds_to_formation_energy_eV": 5.15}, "unpaired_electrons": {"+4": 2, "+3": 3, "+2": 2, "-1": 1, "-4": 0}, "capture_of_a_carrier": {"charge_before": -1, "captures": "electron", "zero_phonon_line_eV": 2.35, "relaxation_energy_eV": 1.47, "mean_phonon_energy_meV": 81, "huang_rhys_factor": 18.3, "classical_barrier_to_nonradiative_capture_eV": 0.13, "emission_peak_if_radiative_eV": 0.88, "emission_width_at_300_K_eV": 0.85}}, "ground_state": {"method": "r²SCAN", "program": "our DFT code", "energy_above_hull_meV_per_atom": 27, "magnetic_order": "none"}, "notes_on_the_results": {"notes": ["Charges from +4 to −4 were calculated, in a supercell of 63 atoms whose images lie 9.5 Å apart. There, at one mean-value k-point, away from Γ, VASP relaxed 80 defect structures with PBEsol, and then, with r²SCAN, the best at each charge that the defect held. A relaxation stops, often at its first step in the second functional, once it is predicted to gain under 4 meV more in the first or 8 meV in the second, and that gain is counted. One that runs out of steps may have up to 50 meV left. The size correction (after Kumagai and Oba) uses a static permittivity of 15 to 43 by axis. Of three sites it is on the one that is lowest at a charge of −4, by 0.49 and 0.86 eV in PBEsol. Its other charges were started only there, and on another site its levels may differ.", "Aligned by the mean electrostatic potential, HSE06's valence-band top lies 0.66 eV below r²SCAN's, and its conduction-band bottom 0.57 eV above r²SCAN's, whose gap is 3.41 eV with the supercell's settings. Unless it is said below, a deep level stays put while those edges move, so its depth changes by that edge's shift.", "The level (+2/−1) takes more than one electron at once (negative U), and there the charge +1 lies 0.04 eV higher and 0 lies 0.16 eV higher. The level (−1/−4) takes more than one electron at once (negative U), and there the charge −2 lies 0.08 eV higher and −3 lies 0.49 eV higher.", "At a charge of −4, its 5 nearest O (at first 1.77 to 2.02 Å away) move by 0.1 to 0.5 Å outwards. At a charge of −1, with one unpaired electron and 91% of the atoms' spin on two O, one O atom nearby moves 2.8 Å, into the empty site, and then has 1 O at 1.33 Å. At a charge of +2, with two unpaired electrons and 90% of the atoms' spin on four O, one O atom nearby moves 2.9 Å, into the empty site, and then has 1 O at 1.33 Å, and 4 atoms have between them formed 2 O–O bonds of 1.33 Å. At a charge of +3, with three unpaired electrons and 92% of the atoms' spin on four O, one O atom nearby moves 3.0 Å, into the empty site, and then has 1 O at 1.34 Å, while one other O atom moves 1.8 Å, and 4 atoms have between them formed 2 O–O bonds of 1.23 to 1.34 Å. At a charge of +4, with two unpaired electrons and 89% of the atoms' spin on four O, one O atom nearby moves 1.7 Å, and then has 2 O at 1.34 to 1.42 Å, while one other O atom moves 1.5 Å, and 5 atoms have between them formed 3 O–O bonds of 1.30 to 1.42 Å.", "These energies put the crystal 27 meV per atom above its competing phases of other formulas, which is within the functional's error, so it is taken as level with them, which narrows the chemical potentials' range or fixes them.", "At a charge of −1 the defect can capture an electron from the conduction-band bottom, which frees 2.35 eV. The atoms then move, by 2.0 amu^½ Å in mass-weighted distance, and give 1.47 eV to phonons, so the emission peaks at 0.88 eV. Of that relaxation, 0.33 eV is the correction for the cell's size, mostly for the ions' polarisation beyond it. The motion and its forces are only those within the cell. By the forces that set off that motion, the phonons' mean energy is 81 meV, and so the Huang–Rhys factor is 18. That makes the band 0.81 eV wide at half its height in the cold, and 0.85 eV at 300 K. The two states' parabolas cross 0.13 eV up, which is the classical barrier to capture without light. Any error in HSE06's gap passes into these energies. This capture is at the level (−1/−2), 2.28 eV above the valence-band top and 2.35 eV below the conduction-band bottom. That isn't among the levels above, since the state at a charge of −2 misses being stable by 0.08 eV where it comes nearest. In that state, one O atom nearby moves 3.0 Å, into the empty site, and then has 1 O at 1.51 Å. Stiff modes rule the phonons' mean energy, so the Huang–Rhys factor is a lower bound. The electron is taken from its band's edge, though by this method it first traps itself in this crystal, by 0.43 eV, which would lower the zero-phonon line by as much. In our tests in GaN, this method's emission peaks were 0.15 to 0.9 eV too low.", "With the Fermi level at the conduction-band bottom, Li on Ti's site and a distant vacancy of Li together cost 1.0 eV less, so there this vacancy may turn into such a pair.", "O₂ is taken as no richer than at 1000 K and 1 bar, and all else is at 0 K. With the Fermi level less than 1.35 eV below the conduction-band bottom its energy is below zero, so it would form until it had pushed the Fermi level back.", "By this method, the last hole at a charge of +4 is bound hardly more deeply, if at all, than one that traps itself in the perfect crystal, which gains 0.76 eV with its self-interaction avoided. So it may belong or pass to the host, and that charge may not be stable. Each charge's spin was chosen at a k-point that splits degenerate levels, and in PBEsol unless another came close there, so a higher one may be the true one. Only the nearest neighbours are listed, so longer bonds may be left out. In such a compound of Ti, HSE06's gap may be too wide as well as too narrow, and the levels' depths err with it. The edges' error also passes into the formation energies of charged states, and of those with a shallow or localised carrier."], "on_the_method": {"known_error": "This sort of defect wasn't checked systematically, but donors' levels deeper than 0.1 eV were 0.4 eV from measured ones on average, and anion vacancies' 0.6 eV; formation energies were 0.5 eV off for Schottky and Frenkel pairs, nearly all in halides, and a like calculation of neutral oxygen vacancies was 0.8 eV off."}}, "run_times": {"this_property": ["Our DFT code, r²SCAN single point (21 atoms, 36 k-points): 12 s on 4 vCPUs (Intel Xeon).", "Our DFT code, HSE06 single point with band energies (21 atoms, 25 k-points, bands at 5 k-points): 92 s on 16 vCPUs (Intel Xeon).", "Our DFT code, r²SCAN single point with band energies (21 atoms, 80 k-points, bands at 4 k-points): 22 s on 4 vCPUs (Intel Xeon).", "Our DFT code, r²SCAN DFPT Γ-point phonons, permittivity and Born charges with their ground state (21 atoms, 36 k-points, further k-points of its own for the field's response): 48 s on 16 vCPUs (AMD EPYC).", "pydefect, finite-size charge corrections, 77 runs: 2 to 3 s each on 4 vCPUs, summing to 2.7 min.", "Its runs, timed or not, include those on the perfect crystal, and any on an element, but not those behind its hull of competing phases."]}}